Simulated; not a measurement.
{"formula": "LaRu2GeC", "space_group": "Cmcm", "property": "relaxed structure and formation energy", "method": {"name": "r²SCAN", "program": "dft", "known_error": "On alloys and other crystals with few anions or none in our tests, it missed measured formation enthalpies by 0.05 eV per atom and volumes by 1.5% on average. Its competing phases and elements may have used any of our builds. Put on one zero, their energies agreed within 0.13 meV per atom in nine of ten, but about one magnetic run in fifty ended in another state."}, "notes": ["A learned potential took the relaxation's first steps, and DFT finished it. No distortion of lower symmetry was looked for, except any that an order of spins or orbitals brings, so the crystal may be unstable against one.", "The hull is built from a list of measured and predicted phases of these elements, in the same method. Most of those were relaxed by a learned potential and then loosely by DFT, which in a few left the potential's cell as it was.", "In our tests the cohesive energies of 22 transition metals missed by 0.4 eV per atom on average, and a compound carries its elements' errors in proportion.", "The states at the Fermi level are averaged over about 0.1 eV.", "Our list of phases has no other structure of this formula, so none was compared."], "structure": {"cell": {"a": 4.073, "b": 11.162, "c": 7.315}, "sites": [["La", "4c", 0, 0.4482, 0.25], ["Ru", "8f", 0, 0.1623, 0.0589], ["Ge", "4c", 0, 0.7287, 0.25], ["C", "4a", 0, 0, 0]], "relaxed_in": "r²SCAN", "before_relaxation": {"source": "a calculated one from the Alexandria database", "space_group": "Cmcm", "cell": {"a": 4.081, "b": 11.236, "c": 7.365}, "sites": [["La", "4c", 0, 0.4488, 0.25], ["Ru", "8f", 0, 0.1625, 0.0588], ["Ge", "4c", 0, 0.729, 0.25], ["C", "4a", 0, 0, 0]]}}, "values": {"formation_energy_eV_per_atom": -0.516, "energy_above_hull_meV_per_atom": 0, "cohesive_energy_eV_per_atom": 6.12, "band_gap_eV": 0.0, "states_at_fermi_level_per_eV_per_atom": 0.52, "unenhanced_sommerfeld_coefficient_mJ_per_K2_per_mol_of_atoms": 1.21, "density_g_per_cm3": 8.5, "volume_Å3_per_atom": 16.63, "magnetic_order": "none", "dimensions_of_bonding": 3, "is_polar": false, "nearest_neighbours_Å": {"Ru–C": 1.86, "Ru–Ge": 2.57, "La–C": 2.8}, "neighbours": {"La": "4 C at 2.80 Å, 3 Ge (1 at 3.13 and 2 at 3.19 Å), 10 Ru (4 at 3.28, 4 at 3.44 and 2 at 3.48 Å) and 2 La at 3.84 Å", "Ru": "1 C at 1.86 Å, 3 Ge (1 at 2.57 and 2 at 2.58 Å), 3 Ru (1 at 2.80 and 2 at 2.95 Å) and 5 La (2 at 3.28, 2 at 3.44 and 1 at 3.48 Å)", "Ge": "6 Ru (2 at 2.57 and 4 at 2.58 Å) and 3 La (1 at 3.13 and 2 at 3.19 Å)", "C": "2 Ru at 1.86 Å (180° apart) and 4 La at 2.80 Å [CRu₂La₄ octahedron, angles 87 to 93°]"}, "lowest_mixture_of_other_formulas": [{"formula": "La2Ru2Ge2C", "space_group": "C2/m", "share_of_atoms": 0.7, "formation_energy_eV_per_atom": -0.734, "structure_is_from": "Alexandria"}, {"formula": "Ru", "share_of_atoms": 0.2}, {"formula": "C", "share_of_atoms": 0.1}], "energy_above_that_mixture_meV_per_atom": -2}, "notes_on_the_results": {"notes": ["Through its 4 C, La shares edges with 4 La, and corners with 4 La (La–C–La 180°). That count leaves out Ru and Ge.", "The formation energy is relative to double hcp La, hcp Ru, diamond Ge and graphite.", "The relaxed crystal is itself among the listed phases, one from Alexandria.", "No lower state came from starting with parallel or opposed spins."]}, "run_times": {"relaxation_and_ground_state": ["The learned potential PET-MAD, first guess at the structure, which DFT may not use (10 atoms): 12 s on 4 vCPUs (AMD EPYC).", "r²SCAN single point, 9 runs (10 atoms): from 11 s (240 k-points, light settings) to 28 s (240 k-points, spin-polarised, light settings) on 4 vCPUs (AMD EPYC), summing to 2.9 min.", "r²SCAN single point, 3 runs (spin-polarised, light settings): from 10 s (10 atoms, 240 k-points) to 16 s (20 atoms, 150 k-points) on 16 vCPUs (AMD EPYC), summing to 38 s.", "r²SCAN relaxation, 2 runs (10 atoms): 10 s (240 k-points, 6 steps) and 14 s (540 k-points, 4 steps) on 16 vCPUs (AMD EPYC).", "r²SCAN single point with band energies (10 atoms, 300 k-points, bands at 244 k-points): 11 s on 16 vCPUs (AMD EPYC).", "Together these used 32 vCPU-minutes."]}}